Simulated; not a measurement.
{"formula": "KSrOsO4", "space_group": "I4mm", "property": "effective masses", "method": {"name": "r²SCAN without spin–orbit coupling or phonons, as the bare bands' conductivity masses, averaged over each edge's carriers at 300 K", "program": "The DFT code and BoltzTraP2 26.3.1", "known_error": "We have no test on magnets, whose masses depend strongly on the functional."}, "notes": ["A carrier's mass is the harmonic mean over directions.", "The distance to the next band is the least at one k-point, among the states within 0.1 eV of the edge.", "Spin–orbit coupling on its heavy atoms can change the masses markedly.", "The moments are held in their order, which a real crystal may have lost at 300 K. Another order, even of nearly the same energy, can halve or double a heavy mass.", "Values are capped at 50 mₑ. A heavier mass is only rough, and the interpolation's noise can make it far too light.", "The remaining notes are on the crystal's structure and ground state.", "The magnetic orders were compared without spin–orbit coupling, which is strong on Os, and can change which is lowest.", "r²SCAN can choose the wrong magnetic order, or give one to a crystal that really has none."], "caution": "Some of these results are doubtful; see the notes after them.", "values": {"electron_mass_mₑ": 0.79, "electron_masses_by_direction_mₑ": {"in the ab plane": 0.53, "along c": "over 50"}, "electron_density_of_states_mass_mₑ": 3.2, "effective_density_of_conduction_states_at_300_K_per_cm3": 1.5e+20, "distance_to_the_next_conduction_band_of_its_spin_eV": 0.28, "hole_mass_mₑ": 2.5, "hole_masses_by_direction_mₑ": {"in the ab plane": 2.0, "along c": 4.2}, "hole_density_of_states_mass_mₑ": 5.4, "effective_density_of_valence_states_at_300_K_per_cm3": 3.1e+20, "distance_to_the_next_valence_band_of_its_spin_eV": 0.0}, "structure": {"cell": {"a": 3.881, "c": 12.917}, "sites": [["K", "2a", 0, 0, 0], ["Sr", "2a", 0, 0, 0.3027], ["Os", "2a", 0, 0, 0.6465], ["O", "2a", 0, 0, 0.497], ["O", "2a", 0, 0, 0.8019], ["O", "4b", 0, 0.5, 0.1551]], "relaxed_in": "r²SCAN", "starting_structure": "a calculated one from the Alexandria database"}, "ground_state": {"method": "r²SCAN", "program": "dft", "energy_above_hull_meV_per_atom": 12, "magnetic_order": "antiferromagnetic"}, "notes_on_the_results": {"notes": ["Electrons: 0.53 mₑ in the ab plane and 430 along c, with a harmonic mean of 0.79. Their density-of-states mass, with all bands and valleys, is 3.25 mₑ. At the edge's own wavevector, the next band of its spin lies 0.40 eV higher. Among the states within 0.1 eV of the edge, that vertical distance falls to about 0.28 eV.", "Two bands of one spin meet at the valence top, to within 5 meV.", "The gap of these bands, 0.83 eV, is well under HSE06's, 2.11, so their edges may be other states than the real ones, or have other shapes.", "The magnetic cell is twice as large as the crystal's primitive cell. That folds the bands, so the next band can be the same one, brought from another wavevector.", "The remaining notes are on the crystal's structure and ground state.", "Without a U, the gap in r²SCAN of a compound with moments on an open d shell can be several times too narrow."]}, "run_times": {"this_property": ["r²SCAN single point with band energies, 6 runs (14 atoms, 200 k-points, spin-polarised): from 25 s (bands at 254 k-points) to 69 s (bands at 287 k-points) on 16 vCPUs, summing to 3.8 min.", "BoltzTraP2, band interpolation and Boltzmann transport (14 atoms, 12 bands, 701 irreducible k-points): 27 s on 4 vCPUs (AMD EPYC).", "Together these used 63 vCPU-minutes."]}}